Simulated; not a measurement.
{"series": "Interstitials at the 1/2⟨110⟩ edge dislocation in Pt", "what_changes": "the defect", "about": "These values are gathered from the members' own records, and the series may have further members that aren't given here. A pair of members is compared in the methods that have both. The methods disagree on it if two put it in opposite orders, each by more than any stated margin, and it's otherwise too close to tell if one is within that margin. Signs are counted likewise. A percentage is null where the mean size is within the margin. Agreement between methods doesn't show that they're right.", "quantities": [{"quantity": "the binding energy at the best place found, in eV (positive for attraction)", "methods_and_checks": ["Plane-wave PAW DFT, on periodic arrays of dislocations 1 to 4 nm apart. PBEsol relaxed the structures, or RPBE those of Fe, Co and Ni, and the other methods are single points. This kind of calculation narrowly missed its check against measurements. r²SCAN gave 9 of 13 bindings within a factor of 1.5 (median error 18%), while H in Al, N in Fe, O in Ta and Ag in Al were 36 to 70% too weak. Differences between like cases had 13 of 16 signs right, but a median error of 53%, where 50% was allowed. That covers only the hosts Al, Fe, Ni, Cu, Ag, Ta and W."], "members": [{"member": "H"}, {"member": "He"}, {"member": "B"}, {"member": "C"}, {"member": "N", "PBEsol": 1.0}, {"member": "O"}, {"member": "F"}, {"member": "S"}, {"member": "Cl"}, {"member": "Pt", "note": "Its record lists doubts."}]}]}